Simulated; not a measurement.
{"formula": "BiIrS", "space_group": "P2_13", "property": "point defect", "of": {"defect": "N on S's site"}, "method": {"name": "HSE06 supercell at one k-point, with the atoms held where r²SCAN left them after a search in PBEsol, and corrected for its size", "program": "VASP 6.6.1, with our DFT code for the band gap and the permittivities, our DFT code for the step to the valence-band top, and pydefect 0.10.1 for the correction", "known_error": "Only two deep acceptors' levels were checked, which were 0.06 and 0.13 eV deeper than measured. Any check of this hybrid's levels against measurement, here or in the notes, used r²SCAN's step from the supercell's highest filled level to the valence-band top. None was repeated with the hybrid's own step, which is used here. That step is calculated in our DFT code, and is taken to be the same in VASP."}, "notes": ["Charges from +1 to −1 were calculated, in a supercell of 48 atoms whose images lie 10.7 Å apart. There, at one mean-value k-point, away from Γ, VASP relaxed seven defect structures with PBEsol, and then, with r²SCAN, the best at each charge that the defect held. A relaxation stops, often at its first step in the second functional, once it is predicted to gain under 4 meV more in the first or 8 meV in the second, and that gain is counted. One that runs out of steps may have up to 50 meV left. The size correction (after Kumagai and Oba) uses a static permittivity of 26.", "Only the nearest neighbours are listed, so longer bonds may be left out.", "The remaining notes are on the crystal's structure and ground state.", "Without spin–orbit coupling, the gap in r²SCAN of a compound of Pb, Bi or Po can be far wider than the real one, as it is in PbTe and Bi₂Te₃.", "With spin–orbit coupling a gap in r²SCAN is usually too narrow, so it needn't be nearer the real one than the gap without."], "structure": {"cell": {"a": 6.185}, "sites": [["Bi", "4a", 0.3711, 0.3711, 0.3711], ["Ir", "4a", 0.0217, 0.0217, 0.0217], ["S", "4a", 0.6175, 0.6175, 0.6175]], "relaxed_in": "r²SCAN", "starting_structure": "a calculated one from the Materials Project"}, "values": {"host_band_gap_eV": 1.4, "stable_charges": [1, 0, -1], "transition_levels": [{"charges": "+1/0", "above_valence_band_eV": null, "below_conduction_band_eV": null}, {"charges": "0/-1", "above_valence_band_eV": null, "below_conduction_band_eV": null}]}, "ground_state": {"method": "r²SCAN", "program": "our DFT code", "energy_above_hull_meV_per_atom": 0, "magnetic_order": "none"}, "notes_on_the_results": {"notes": ["VASP then ran HSE06 on three of the defect's structures and on the perfect cell, with the atoms held. Those are the states that were stable in r²SCAN or might become so, and the hybrid hasn't tested any other charge. The valence-band top is the perfect cell's highest level, moved by HSE06's own step from its k-point to the true top, and the gap of 1.4 eV is HSE06's by our DFT code. These values leave out spin–orbit coupling, which narrows the ground state's gap by 0.18 eV. The step from the perfect cell's highest filled level to the valence-band top is 0.31 eV, by two HSE06 runs in our DFT code on r²SCAN's structures: the perfect supercell at its one k-point, and the crystal's own cell on a k-mesh. Having only one k-point shifts that level, usually downwards through the exact exchange, and counting the step from it cancels that error.", "As the Fermi level rises through the gap, the defect's charge goes from +1 to 0, then −1.", "At a charge of −1, it has 1 Bi at 2.30 Å and 3 Ir at 2.35 to 2.41 Å, where S had 3 Ir at 2.46 Å and 1 Bi at 2.64 Å. At a charge of 0, with one unpaired electron and 70% of the atoms' spin on one N and one Ir, it has 2 Ir at 2.13 to 2.17 Å and 1 Bi at 2.33 Å, where S had 3 Ir at 2.46 Å and 1 Bi at 2.64 Å (of which 1 Ir is now 3.14 Å away), and lies 0.6 Å off the site. At a charge of +1, it has 2 Ir at 1.99 to 2.08 Å and 1 Bi at 2.39 Å, where S had 3 Ir at 2.46 Å and 1 Bi at 2.64 Å (of which 1 Ir is now 3.30 Å away), and lies 0.7 Å off the site.", "The charge 0 came out stable by no more than this method's error, so it may not be stable at all.", "With two or more holes, this defect may have a lower structure than the search found, since the atoms around it can then bond or move in more ways than were tried. So the values that this is likeliest to change aren't given, and the others are for the structures that were found."]}, "run_times": {"this_property": ["Our DFT code, r²SCAN single point (12 atoms, 54 k-points): 10 s on 4 vCPUs (AMD EPYC).", "Our DFT code, HSE06 single point with band energies (12 atoms, 54 k-points, bands at 4 k-points): 89 s on 16 vCPUs (AMD EPYC).", "Our DFT code, r²SCAN single point with band energies (12 atoms, 5×5×5 k-mesh, bands at 4 k-points): 10 s on 4 vCPUs (AMD EPYC).", "Our DFT code, r²SCAN DFPT Γ-point phonons, permittivity and Born charges with their ground state (12 atoms, 5×5×5 k-mesh, further k-points of its own for the field's response): 46 s on 16 vCPUs (AMD EPYC).", "pydefect, finite-size charge corrections, 8 runs: 2 to 3 s each on 4 vCPUs, summing to 17 s.", "Our DFT code, HSE06 single point of the perfect supercell for the step to the valence-band top (48 atoms, 1 k-point): 31 s on 16 vCPUs (Intel Xeon).", "Our DFT code, HSE06 single point with band edges for the step to the valence-band top (12 atoms, 64 k-points): 84 s on 16 vCPUs (Intel Xeon).", "Its runs, timed or not, include those on the perfect crystal, and the semilocal search for the defect's structures."]}}